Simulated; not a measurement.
{"formula": "MgO", "space_group": "Fm-3m", "property": "the optical frequencies, with the atoms that move in each", "method": {"name": "lattice dynamics at Γ, starting from the crystal as relaxed in BLYP", "program": "our DFT code", "run_in": "BLYP", "as_run": ["Our DFT code calculated the vibrations at Γ by perturbation theory in BLYP, for the relaxed crystal."], "in_general": "The harmonic frequencies at the zone centre of the primitive cell are calculated in the ground state's own method and magnetic order, for a metal or an insulator. They leave out the longitudinal shift, anharmonicity and the rest of the zone, so they can't show that a crystal is stable. Against 15 or more crystals' measurements, r²SCAN's and HSE06's highest frequency was typically 2 or 3% off, more if soft. Our DFT code gives the force constants, or VASP the forces on displaced atoms, from which our own scripts take them. The scripts impose the crystal's symmetry and the acoustic sum rule, and find the modes."}, "notes": ["Our DFT code calculated the vibrations at Γ by perturbation theory in BLYP, for the relaxed crystal."], "structure": {"cell": {"a": 4.274}, "sites": [["Mg", "4a", 0, 0, 0], ["O", "4b", 0.5, 0.5, 0.5]], "relaxed_in": "BLYP", "starting_structure": "a measured one from the Crystallography Open Database"}, "values": {"lowest_optical_vibration_at_Γ_in_cm⁻¹": 346, "highest_vibration_at_Γ_without_the_longitudinal_shift_in_cm⁻¹": 346}, "notes_on_the_results": {"notes": ["Optical vibrations at Γ in cm⁻¹: 346 (×3). Its kinetic energy is 60% O and 40% Mg. In a polar crystal these are the transverse frequencies.", "Each element's frequency in cm⁻¹, if one of its atoms moved in every primitive cell, all in step, with the other atoms held, as a root mean square over sites and directions: Mg 218 and O 269. That leaves out the forces between an atom and its own copies, the nearest 3.0 Å away, so an atom that moved alone could be far faster. The root mean square of all the frequencies at Γ, with the three acoustic ones as zero, is 245 cm⁻¹."]}, "run_times": {"this_calculation": ["Our DFT code, BLYP DFPT Γ-point phonons with their ground state (2 atoms, 432 k-points): 1 s on 4 vCPUs (Intel Xeon)."]}}